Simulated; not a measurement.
{"what": "The least recoil energy that knocks ZnCl off a surface, as in sputtering and in the ion step of plasma atomic layer etching", "surface": "a rearranged form of amorphous InGaZnO₄ with OH, then modified (OH replaced by Cl: 4 in the cell, or 3.4 per nm²)", "kick": "It's given to the group ZnCl, led by its Zn, with ligands that it shared with its neighbours, along the outward normal. All its atoms get the same velocity, whereas a real collision usually hits one. Of a recoil of the Zn alone, only 65% would be the motion of the group as a whole, so its threshold could be quite different.", "series": "Other records change the material, its ending, the modifier, its coverage, the kicked atoms or the angle.", "method": "Born–Oppenheimer molecular dynamics in plane-wave PAW DFT, with r²SCAN in VASP, a cutoff of 400 eV and no dipole correction. It has Γ alone, Gaussian smearing of 0.08 eV, whose free energy it follows, and the PAW files Cl, Ga_d, H, In_d, O and Zn.", "search": "The kicked atoms are given one common velocity, and the rest start still, at 0 K. Velocity Verlet moves them on VASP's forces, with no thermostat and a time step that keeps each move under about 0.1 Å. As bonds stretch, the electrons are solved again from spin-polarised starts, and a lower state is taken. A trial near the threshold then goes back to about where that state became the lower. The energy that it still gains is added to the outward motion of the kicked atoms and their ligands. A trial ends once the leading atom has turned back, or has come clear, with whatever it carries, by 2.5 Å more than the covalent radii's sum and at least 4 Å, or by 0.8 Å less once it's over the whole slab and pulled by under 0.2 eV/Å. One that does neither in 1.6 ps or 700 steps, or that nears the slab's next image, counts as not leaving. One that is clear counts as leaving if it has energy to spare. That is its kinetic energy along the normal, less the binding that remains and the numerical drift of the total energy, of which a hot molecule, or one with atoms that weren't kicked, is charged only its rise's share. The binding comes from the slab and the fragment calculated apart, each neutral and as it stands. Kicks are tried until one that takes it off and one that doesn't lie within 6%. That assumes that a stronger kick never does less, which can fail where the atom runs into others or can take them with it. Where that seemed likely, a weaker kick was tried too.", "limits": "This is one site and one direction, and counts only the first flight. What leaves is taken to be neutral, and the electrons stay in their lowest state that was found. Their total spin is free to change, which a real flight may be too quick for, and would then cost more. There are no vibrations, which would spread the threshold, and no spin–orbit coupling, which would lower it for a heavy open-shell atom. It isn't the ion energy at which sputtering begins, since an ion passes on only part of its energy, and that has to be turned outwards.", "check_against_measurements": "Three thresholds in r²SCAN were checked against electron-beam damage. A threshold's largest part is the energy to free an atom, which was checked by 24 elements' cohesive energies, without zero-point or spin–orbit terms. In r²SCAN those are a mean of 0.36 eV (6%) off, and the differences between elements 0.51 eV (25%), of which 94% have the right sign. The three thresholds meet the marks that were set beforehand, and those differences miss theirs, of 20%. Neither check has a surface of this sort, so it's unchecked.", "slab": "Ga₁₂In₁₂Zn₁₂Cl₄H₁₀O₅₁, over 116 Å². The slab was cut from a glass that the learned potential PET-MAD-S 1.6 quenched from the melt, and that r²SCAN+rVV10 relaxed to zero stress. Its lower part is held, and carries three split water molecules. That potential placed the water, and annealed the slab, and r²SCAN+rVV10 then chose among several forms. This is one patch of 1.2 nm² of one glass, whose sites differ from each other and from other patches'. All that, and any count in its name, describes the surface as it was first made. A further search with nothing added, on learned potentials and then in DFT, found a rearranged form, which is the start here. Its energy against the first, in eV a cell, is -0.44 in r²SCAN+rVV10, -0.20 in RPBE and -0.43 in rev-vdW-DF2. Back bonds broken: 3 Ga–O, 2 In–O and 1 Zn–O. New ones: 2 In–O, 1 Ga–O and 1 Zn–O. A real surface needn't have this form. The modified layer is the lowest, in r²SCAN+rVV10 in our DFT code, of those that learned potentials proposed after 5,394 trial structures. A plasma leaves a layer that is less ordered, and often thicker. Its lattice is r²SCAN+rVV10's, from our DFT code. Its free atoms were relaxed in r²SCAN in VASP, to a largest force of 0.04 eV/Å.", "threshold_in_r²SCAN": {"eV": 17.4, "between_eV": [17.02, 17.81], "found": "as the middle of those two kicks, to within 2.3%", "the_Zn_leaves_just_above_it_as": "ZnClO"}, "the_kicked_atoms": {"about": "In r²SCAN, before the kick. Bonds are judged by distance, up to 1.25 times the covalent radii's sum, but none is counted between a compound's cations, and only one for an H on a non-metal. Bader's charges scatter by about 0.1 e between like atoms.", "kicked_mass_Da": 100.8, "depth_of_the_Zn_under_the_highest_atom_Å": 1.79, "bonds_to_the_rest_Å": {"Zn–O": [1.89, 1.94, 2.1], "Cl–Zn": [2.27]}, "bonds_within_the_group_Å": {"Zn–Cl": [2.32]}, "Bader_charges_e": {"the_kicked_Zn": 1.25, "the_whole_group": 0.65, "mean_of_the_atoms_that_hold_it": {"O": -1.26, "Zn": 1.25}}, "the_slab's_gap_on_these_k_points_eV": 2.18}, "frozen_removal_energy": {"about": "The energy to take the kicked atoms far away with every atom frozen, theirs and the slab's, as single points on the r²SCAN structure. The slab and the free atoms are each neutral, and each the lowest that a few starting spins led to. The other methods start from r²SCAN's electronic states, and only rVV10 has long-range dispersion. Nothing relaxes, so it's more than a desorption energy.", "eV": {"r²SCAN": 7.0, "r²SCAN+rVV10": 7.33, "PBEsol": 6.88, "RPBE": 5.24, "HSE06": 6.68}, "the_methods": "agree that it costs energy", "spread_eV": 2.09, "spread_%_of_r²SCAN's": 29.9, "moments_in_r²SCAN_μB": {"free ZnCl": 1, "the slab that is left": 1.0}}, "trials_in_r²SCAN": [{"kick_eV": 10.1, "outcome": "the Zn turned back", "after_fs": 378, "steps_calculated": 252, "highest_rise_of_the_group's_centre_Å": 5.88, "drift_of_the_total_energy_%_of_the_kick": 4.6}, {"kick_eV": 12.62, "outcome": "the Zn turned back", "after_fs": 370, "steps_calculated": 247, "highest_rise_of_the_group's_centre_Å": 6.27, "drift_of_the_total_energy_%_of_the_kick": 5.1}, {"kick_eV": 14.47, "outcome": "the Zn turned back", "after_fs": 363, "steps_calculated": 242, "highest_rise_of_the_group's_centre_Å": 6.49, "drift_of_the_total_energy_%_of_the_kick": 4.1}, {"kick_eV": 15.77, "outcome": "the Zn turned back", "after_fs": 462, "steps_calculated": 308, "highest_rise_of_the_group's_centre_Å": 6.7, "drift_of_the_total_energy_%_of_the_kick": 5.8}, {"kick_eV": 17.02, "outcome": "the Zn turned back", "after_fs": 561, "steps_calculated": 374, "highest_rise_of_the_group's_centre_Å": 7.14, "gained_by_changes_of_spin_state_eV": 0.03, "drift_of_the_total_energy_%_of_the_kick": 7.0}, {"kick_eV": 17.81, "outcome": "ZnClO leaves", "after_fs": 189, "steps_calculated": 126, "highest_rise_of_the_group's_centre_Å": 7.26, "kinetic_energy_along_the_normal_eV": 4.18, "binding_that_remains_eV": 0.12, "spare_eV": 3.93, "gained_by_changes_of_spin_state_eV": 0.02, "drift_of_the_total_energy_%_of_the_kick": 1.1}, {"kick_eV": 18.63, "outcome": "ZnClO leaves", "after_fs": 159, "steps_calculated": 108, "highest_rise_of_the_group's_centre_Å": 6.72, "kinetic_energy_along_the_normal_eV": 5.85, "binding_that_remains_eV": 0.12, "spare_eV": 5.6, "gained_by_changes_of_spin_state_eV": 0.04, "drift_of_the_total_energy_%_of_the_kick": 1.0}, {"kick_eV": 20.4, "outcome": "ZnClO leaves", "after_fs": 134, "steps_calculated": 96, "highest_rise_of_the_group's_centre_Å": 6.31, "kinetic_energy_along_the_normal_eV": 7.87, "binding_that_remains_eV": 0.1, "spare_eV": 7.62, "gained_by_changes_of_spin_state_eV": 0.01, "drift_of_the_total_energy_%_of_the_kick": 1.0}, {"kick_eV": 24.44, "outcome": "ZnCl leaves", "after_fs": 105, "steps_calculated": 73, "highest_rise_of_the_group's_centre_Å": 6.02, "kinetic_energy_along_the_normal_eV": 12.71, "binding_that_remains_eV": 0.13, "spare_eV": 12.46, "gained_by_changes_of_spin_state_eV": 0.01, "drift_of_the_total_energy_%_of_the_kick": 0.5}], "the_slowest_flight_that_left": {"about": "In r²SCAN, after the kick of 17.81 eV. The rise, the kinetic energy and the pull are along the normal, for the centre of mass of the kicked atoms with any ligands that hung on them, less any that have broken away. Their moment is that within the PAW spheres, which hold only part of it.", "columns": ["fs", "rise_Å", "kinetic_energy_eV", "the_cell's_potential_energy_eV", "pull_back_eV_per_Å", "moment_μB"], "rows": [[8.8, 0.51, 16.89, 0.87, 2.59, 0.0], [17.8, 1.01, 15.78, 1.79, 2.07, 0.0], [28.3, 1.58, 14.62, 2.68, 2.09, 0.0], [37.3, 2.05, 13.59, 3.36, 2.28, 0.0], [47.8, 2.57, 12.26, 4.14, 2.89, 0.0], [58.3, 3.06, 10.79, 4.82, 3.24, 0.0], [68.8, 3.52, 9.26, 5.21, 3.51, 0.0], [80.8, 4.0, 7.74, 5.66, 2.58, 0.0], [94.3, 4.51, 6.81, 6.79, 1.34, 0.0], [109.3, 5.03, 5.88, 7.63, 2.47, 0.0], [124.3, 5.51, 4.64, 8.4, 2.62, 0.03], [142.3, 6.0, 3.6, 8.85, 0.65, 0.01], [161.8, 6.53, 4.26, 9.18, -0.42, 0.02], [179.8, 7.03, 3.54, 9.75, 2.29, 0.02]], "hardest_pull_eV_per_Å": 3.51, "at_a_rise_of_Å": 3.52, "as_ZnClO_comes_clear": {"angle_from_the_normal_deg": 25, "kinetic_energy_of_its_sideways_motion_eV": 0.87, "kinetic_energy_of_its_rotation_and_vibration_eV": 1.1, "kinetic_energy_of_the_slab_eV": 2.2, "largest_move_of_an_atom_of_the_slab_Å": 1.93}}, "tests_of_the_method": {"The frozen removal energy in r²SCAN on a shifted 2×2 mesh": {"eV": 6.98, "difference_eV": -0.02, "difference_%": -0.3}}, "structure": {"about": "In Å, with atoms counted from 0.", "cell": [[10.829, 0.0, 0.0], [0.318, 10.751, 0.0], [0.0, 0.0, 26.0]], "symbols": ["O", "O", "Zn", "Zn", "O", "In", "In", "O", "O", "O", "Zn", "O", "O", "In", "Ga", "Ga", "O", "O", "O", "O", "O", "Zn", "O", "In", "In", "O", "O", "O", "O", "In", "O", "In", "Zn", "O", "Ga", "Zn", "In", "O", "Zn", "O", "O", "H", "H", "O", "H", "H", "O", "H", "H", "In", "O", "O", "O", "O", "Ga", "O", "O", "Zn", "O", "O", "Ga", "O", "O", "O", "O", "Ga", "Ga", "In", "Zn", "O", "Zn", "In", "In", "Ga", "O", "O", "O", "Ga", "O", "O", "Zn", "O", "Zn", "O", "O", "O", "O", "O", "Ga", "O", "Ga", "Ga", "H", "H", "O", "H", "H", "Cl", "Cl", "Cl", "Cl"], "positions": [[8.868, 9.608, 3.05], [4.489, 2.702, 5.114], [3.717, 7.121, 3.902], [6.086, 3.032, 4.03], [6.423, 4.947, 3.963], [3.377, 4.463, 5.578], [2.622, 1.39, 5.402], [1.716, 3.176, 5.243], [3.888, 10.652, 4.162], [0.259, 7.92, 5.051], [0.766, 6.134, 4.088], [2.601, 5.678, 4.016], [10.501, 5.272, 5.447], [7.698, 0.346, 4.124], [4.83, 9.322, 5.173], [9.493, 8.29, 4.071], [5.386, 7.717, 4.442], [3.435, 8.628, 6.243], [8.09, 4.944, 6.619], [6.345, 10.305, 5.376], [8.415, 7.617, 5.45], [1.709, 9.127, 5.236], [9.246, 10.39, 5.787], [6.727, 6.307, 5.645], [10.23, 7.105, 6.838], [7.258, 2.042, 5.269], [2.184, 5.177, 7.183], [3.678, 0.929, 7.12], [9.913, 2.411, 6.734], [0.573, 3.853, 6.89], [4.987, 5.459, 6.582], [7.68, 9.351, 6.783], [4.381, 7.154, 7.381], [0.994, 0.127, 5.881], [10.218, 0.599, 6.681], [8.079, 2.971, 6.749], [5.629, 1.426, 6.6], [6.286, 7.765, 7.385], [2.419, 8.978, 7.968], [6.467, 2.804, 7.964], [10.09, 6.826, 2.95], [9.985, 6.903, 2.0], [9.552, 5.044, 5.396], [6.706, 1.677, 2.732], [6.159, 1.301, 2.038], [6.772, 5.285, 3.134], [2.513, 8.651, 3.381], [1.832, 8.44, 2.737], [3.297, 10.146, 3.561], [2.277, 5.441, 9.292], [0.554, 8.507, 7.91], [3.289, 7.324, 8.909], [10.4, 5.53, 8.218], [7.163, 5.72, 9.221], [10.258, 9.345, 9.117], [8.754, 8.323, 8.479], [6.578, 0.075, 7.968], [5.65, 4.568, 8.308], [3.026, 10.131, 9.334], [1.558, 2.376, 8.217], [2.928, 1.214, 8.875], [10.015, 0.351, 8.548], [4.241, 4.619, 9.676], [4.457, 1.676, 9.898], [8.92, 3.277, 9.192], [8.668, 4.969, 8.447], [7.093, 7.557, 9.102], [6.557, 1.267, 9.593], [4.088, 8.582, 10.174], [2.856, 8.655, 11.737], [9.216, 0.354, 11.806], [1.69, 2.68, 12.203], [10.788, 2.18, 9.556], [4.785, 3.281, 10.783], [8.253, 7.919, 11.612], [1.601, 1.31, 10.665], [10.238, 6.672, 13.001], [8.417, 3.379, 11.004], [7.5, -0.002, 10.969], [1.042, 4.075, 10.591], [10.169, 8.428, 12.302], [9.722, 2.142, 11.493], [1.884, 10.203, 11.061], [3.776, 3.313, 12.348], [6.626, 2.935, 11.019], [5.987, 8.521, 10.208], [9.142, 5.002, 11.418], [10.763, 9.619, 10.898], [8.447, 6.324, 12.529], [0.933, 4.354, 13.213], [6.975, 9.249, 11.611], [0.207, 5.387, 11.777], [0.542, 4.417, 14.092], [3.327, 8.784, 12.575], [1.242, 6.651, 10.805], [1.805, 7.302, 11.286], [4.215, 2.921, 13.117], [1.796, 0.913, 13.833], [6.836, 5.602, 13.728], [5.666, 9.591, 13.295], [9.624, 10.085, 13.835]], "held_atoms": [0, 1, 2, 3, 4, 5, 6, 7, 8, 9, 10, 11, 12, 13, 14, 15, 16, 17, 18, 19, 20, 21, 22, 23, 24, 25, 26, 27, 28, 29, 30, 31, 32, 33, 34, 35, 36, 37, 38, 39, 40, 41, 42, 43, 44, 45, 46, 47, 48], "kicked_atoms": [80, 100], "direction_of_the_kick": [0, 0, 1], "moves_of_over_0.2_Å_by_the_end_of_the_trial_at_17.81_eV": {"O 64": [0.09, 0.22, 0.28], "Zn 70": [0.05, -0.01, -0.55], "O 74": [0.23, 0.57, 1.14], "O 76": [-2.07, 0.69, 4.82], "Ga 77": [0.09, 0.26, 0.36], "O 79": [0.11, -0.12, -0.15], "Zn 80": [-1.13, -0.65, 7.17], "O 84": [0.11, 0.19, 0.12], "O 85": [0.11, -0.15, 0.18], "O 86": [0.22, 0.11, 0.63], "Ga 88": [0.01, 0.97, 1.67], "O 89": [0.33, 0.21, -0.1], "Ga 90": [0.0, 0.01, 0.22], "Ga 91": [0.12, -0.21, -0.22], "H 92": [0.08, 0.03, -0.25], "H 96": [-0.08, 0.53, 0.11], "Cl 97": [-0.43, 0.11, 0.24], "Cl 98": [0.2, 0.06, 0.23], "Cl 99": [-0.23, 0.08, 0.08], "Cl 100": [0.66, -2.96, 7.42]}}, "run_times": ["r²SCAN relaxation in VASP (101 atoms): 1,124 s on 32 vCPUs (AMD EPYC).", "single point in VASP (r²SCAN), 8 runs (98 to 101 atoms): 200 to 951 s each on 32 vCPUs (AMD EPYC, Intel Xeon).", "single points of a free atom or molecule in VASP, in several spin states (r²SCAN), 5 runs (2 to 3 atoms): 52 to 118 s each on 16 vCPUs (AMD EPYC, Intel Xeon).", "a leg of a r²SCAN trajectory in VASP, 30 runs (101 atoms): 576 to 5,169 s each on 32 vCPUs (AMD EPYC, Intel Xeon).", "single points in VASP (r²SCAN, r²SCAN+rVV10, PBEsol, RPBE), 2 runs (99 to 101 atoms): 213 to 634 s each on 32 vCPUs (AMD EPYC, Intel Xeon).", "single points of a free atom or molecule in VASP, in several spin states (r²SCAN, r²SCAN+rVV10, PBEsol, RPBE) (2 atoms): 79 s on 16 vCPUs (AMD EPYC).", "r²SCAN single point in VASP, with Bader's charges by critic2 (101 atoms): 136 s on 32 vCPUs (AMD EPYC).", "single points in VASP (r²SCAN, HSE06), 2 runs (99 to 101 atoms): 718 to 1,263 s each on 32 vCPUs (AMD EPYC).", "single points of a free atom or molecule in VASP, in several spin states (r²SCAN, HSE06) (2 atoms): 86 s on 16 vCPUs (AMD EPYC)."]}